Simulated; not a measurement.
{"material": "amorphous Ta₅₆La₂₅Hf₁₉ oxide", "family": "amorphous high-κ oxides", "design": {"base": "Ta", "second": "La", "second_percent": 25, "third": "Hf", "third_percent": 19, "fourth": null, "fourth_percent": 0, "nitrogen": 0}, "nominal_atomic_percent": {"Hf": 6.02, "La": 7.92, "O": 68.3, "Ta": 17.75}, "method": "One cell of this glass, which learned potentials quenched from the melt and DFT then relaxed. One cell's values scatter about the glass's. Springs kept the hot anions from pairing. So fast a quench leaves more disorder than a real glass has, and the composition may really crystallise or unmix. VASP then calculated the cells in r²SCAN+rVV10 at one k-point, without spin. A cell counts as relaxed if no force is over 0.15 eV/Å. A learned potential proposes how the ions follow a strain or a field, and directions in which it slides are pinned. That can leave one cell's modulus a fifth too high. The moduli are Voigt's averages, an upper bound. Neighbours are counted within 1.32 times the cation's usual distance to its three nearest anions, and their means are over the cations. The mean bond length averages each kind of bond's median. The formation energy is from the elements' crystals and molecules, whose runs had their own cutoff and k-meshes, with no correction. The electrons' responses are plain r²SCAN's. The spectrum is of independent electrons on a finer mesh, with the empty bands raised by HSE06's shift. Tauc's line is fitted where α is 30,000 to 200,000 per cm, and no gap is given where it ends well below the cells' lowest transitions. The index is at 633 nm, from ε∞ in a finite field, with that spectrum's dispersion.", "check_against_measurements": {"summary": "Against measurements on dense films and bulk glasses of oxides and oxynitrides, this method's mean error, and its root-mean-square error in a change, were: density 1% low and 5% (45 cases); Young's modulus 18% low and 21% (29 cases); index 1% high and 3% (34 cases); dielectric constant κ 3% low and 37% (76 cases); Tauc gap 13% low and 23% (31 cases, and 1 with no value). Over amorphous materials of all sorts, they were 1% high and 2% for 50 bond lengths, and 1% high and 13% for 53 coordination numbers. No formation energy or thermal conductivity was compared.", "properties": {"density": {"bar": "met", "least_change_taken_as_resolved": "12%"}, "Young's modulus": {"bar": "missed, with an error in a change of 21% (23% among films), against a bar of 11% and 64% for predicting no change", "least_change_taken_as_resolved": "26%"}, "refractive index": {"bar": "missed, with an error in a change of 4.1% among films, against a bar of 3.5% and 19% for predicting no change", "least_change_taken_as_resolved": "7%"}, "dielectric constant κ": {"bar": "missed, with an error in a change of 37% (45% among films), against a bar of 15% and 90% for predicting no change", "least_change_taken_as_resolved": "57%"}, "Tauc gap": {"bar": "missed, with an error in a change of 23%, against a bar of 9% and 39% for predicting no change", "least_change_taken_as_resolved": "26%"}, "mean bond length": {"bar": "missed, with an error in a change of 2.7% among films, against a bar of 2% and 22% for predicting no change", "least_change_taken_as_resolved": "4%"}, "mean coordination number": {"bar": "missed, with an error in a change of 13% (15% among films), against a bar of 10% and 69% for predicting no change", "least_change_taken_as_resolved": "17%"}}}, "atoms_in_the_cell": {"Hf": 6, "La": 8, "O": 69, "Ta": 18}, "density_g_per_cm3": 7.527, "youngs_modulus_gpa": 81.94, "mean_coordination": 6.094, "mean_bond_length_angstrom": 2.143, "formation_energy_ev_per_atom": -3.354, "bulk_modulus_gpa": 83.837, "shear_modulus_gpa": 30.641, "failures": [], "structure_from_the_learned_potential": {"cubic_cell_side_angstrom": 11.374, "positions_angstrom": {"Hf": [[1.735, 4.682, 5.987], [1.111, 7.719, 6.127], [0.805, 6.175, 9.296], [2.569, 10.47, 5.466], [6.564, 9.847, 10.109], [3.366, 5.092, 10.982]], "La": [[0.871, 10.289, 8.807], [6.365, 8.905, 6.169], [0.235, 2.478, 9.873], [5.997, 2.063, 10.825], [9.894, 7.269, 1.097], [9.668, 10.245, 3.917], [5.482, 10.305, 2.482], [3.499, 6.589, 3.618]], "O": [[5.985, 4.944, 8.732], [1.472, 4.571, 10.335], [10.696, 5.234, 2.015], [2.862, 3.461, 7.151], [8.441, 6.929, 7.134], [1.056, 9.697, 6.549], [10.701, 7.913, 5.265], [7.075, 6.215, 5.111], [8.099, 6.218, 9.706], [10.559, 4.726, 9.249], [8.227, 8.743, 4.934], [1.565, 10.876, 1.446], [2.135, 8.383, 4.468], [7.26, 8.864, 8.5], [9.496, 3.034, 3.378], [7.639, 3.927, 10.672], [5.463, 8.206, 4.017], [5.522, 11.312, 9.236], [5.468, 5.879, 2.771], [9.363, 0.912, 1.658], [3.337, 8.439, 1.719], [3.298, 4.16, 4.369], [2.249, 2.16, 0.957], [4.413, 8.512, 9.243], [8.15, 4.247, 7.343], [7.517, 0.151, 3.483], [0.62, 5.872, 7.236], [0.559, 8.126, 2.095], [1.972, 0.891, 9.936], [1.797, 7.865, 8.235], [10.707, 11.361, 10.563], [10.188, 9.049, 8.127], [4.627, 1.636, 5.726], [5.303, 4.294, 0.186], [2.641, 9.861, 10.69], [0.994, 5.587, 4.346], [3.444, 5.692, 8.748], [6.958, 2.228, 1.51], [10.072, 0.717, 5.251], [0.163, 3.361, 5.793], [3.774, 3.323, 9.897], [0.189, 1.119, 7.87], [5.473, 2.348, 8.204], [4.877, 6.647, 11.015], [9.801, 5.236, 4.997], [2.316, 6.968, 10.794], [5.525, 6.947, 7.248], [5.356, 9.274, 0.173], [7.517, 11.356, 11.082], [3.823, 8.921, 6.508], [0.648, 10.376, 3.933], [2.895, 6.445, 6.129], [6.231, 11.122, 6.53], [1.749, 0.952, 5.34], [6.757, 2.863, 4.146], [4.226, 2.282, 3.004], [8.594, 9.045, 10.608], [9.78, 9.632, 1.57], [0.95, 3.091, 3.233], [7.434, 6.295, 1.049], [4.467, 0.468, 0.588], [2.876, 4.855, 1.622], [9.311, 2.432, 9.352], [3.427, 10.452, 3.639], [3.274, 11.286, 7.301], [7.05, 8.695, 2.06], [5.387, 4.321, 6.219], [8.774, 6.894, 3.265], [10.656, 7.265, 10.028]], "Ta": [[9.329, 10.961, 0.347], [6.808, 7.144, 3.048], [3.664, 8.331, 11.19], [4.977, 3.028, 4.66], [0.145, 1.505, 6.043], [2.661, 0.354, 0.202], [8.797, 4.165, 9.132], [4.323, 3.938, 8.233], [4.98, 0.616, 7.504], [6.577, 5.592, 10.971], [3.731, 7.539, 7.793], [2.633, 3.212, 2.485], [9.101, 6.957, 5.222], [10.849, 4.389, 3.598], [8.983, 8.009, 8.985], [6.771, 5.508, 6.894], [1.677, 9.422, 2.733], [8.009, 1.883, 2.925]]}}, "structure_relaxed_by_dft": {"cubic_cell_side_angstrom": 11.302, "positions_angstrom": {"Hf": [[1.655, 4.657, 5.946], [1.151, 7.727, 6.098], [0.773, 6.201, 9.268], [2.57, 10.497, 5.334], [6.421, 9.779, 9.892], [3.305, 5.024, 10.936]], "La": [[0.858, 10.223, 8.738], [6.234, 8.902, 6.041], [0.365, 2.507, 9.647], [5.873, 1.957, 10.708], [9.559, 7.315, 1.079], [9.72, 10.049, 3.903], [5.58, 10.114, 2.405], [3.395, 6.464, 3.631]], "O": [[5.948, 5.002, 8.798], [1.435, 4.561, 10.267], [10.562, 5.362, 1.956], [2.677, 3.451, 7.229], [8.49, 6.737, 7.288], [1.084, 9.706, 6.475], [10.701, 7.9, 5.2], [7.112, 6.247, 5.225], [8.074, 6.208, 9.94], [10.48, 4.766, 9.175], [8.262, 8.725, 5.137], [1.518, 10.803, 1.444], [2.151, 8.31, 4.399], [7.256, 8.834, 8.325], [9.385, 3.134, 3.22], [7.535, 3.798, 10.624], [5.386, 7.87, 3.926], [5.538, 11.269, 8.945], [5.486, 5.182, 3.44], [9.346, 1.065, 1.429], [3.266, 8.327, 1.728], [3.111, 4.105, 4.376], [2.259, 2.156, 0.96], [4.475, 8.482, 9.224], [8.041, 4.117, 7.387], [7.591, 11.301, 3.292], [0.594, 5.913, 7.2], [0.332, 8.208, 2.147], [1.997, 0.873, 9.833], [1.799, 7.86, 8.224], [10.634, 11.2, 10.371], [10.17, 8.91, 8.028], [4.691, 2.037, 5.687], [5.177, 4.169, 0.232], [2.61, 9.776, 10.638], [0.968, 5.626, 4.311], [3.455, 5.675, 8.717], [6.83, 2.118, 1.514], [10.005, 0.767, 4.993], [0.091, 3.367, 5.758], [3.694, 3.284, 9.817], [0.202, 1.089, 7.685], [5.513, 2.438, 8.191], [4.848, 6.566, 11.064], [9.746, 5.216, 5.025], [2.309, 6.92, 10.713], [5.528, 6.994, 7.26], [5.363, 9.19, 0.191], [7.383, 11.282, 10.938], [3.739, 8.872, 6.48], [0.787, 10.371, 3.947], [2.897, 6.393, 6.131], [6.209, 11.148, 6.168], [1.803, 1.082, 5.171], [6.868, 2.735, 4.152], [4.287, 2.421, 2.931], [8.462, 9.021, 10.51], [9.542, 9.66, 1.536], [0.828, 3.109, 3.162], [7.214, 5.86, 1.359], [4.433, 0.372, 0.577], [2.829, 4.857, 1.657], [9.347, 2.39, 9.333], [3.563, 10.374, 3.597], [3.36, 0.047, 7.07], [7.049, 8.282, 2.086], [5.307, 4.452, 6.245], [8.719, 6.871, 3.404], [10.59, 7.293, 10.047]], "Ta": [[9.214, 10.944, 0.229], [6.795, 6.746, 3.153], [3.659, 8.276, 11.123], [5.137, 3.354, 4.407], [0.148, 1.505, 5.865], [2.622, 0.361, 0.214], [8.749, 4.095, 9.142], [4.244, 3.909, 8.148], [5.038, 0.804, 7.18], [6.486, 5.441, 10.993], [3.719, 7.493, 7.767], [2.582, 3.209, 2.53], [9.106, 6.934, 5.38], [10.723, 4.451, 3.514], [8.932, 7.95, 8.938], [6.72, 5.475, 7.003], [1.669, 9.315, 2.678], [8.017, 1.797, 2.82]]}}, "run_times": ["melt and quench on the learned potential PET-MAD-S 1.6 (with VASP's single points, to correct its pressure), 6 runs (101 atoms): 6,299 to 11,665 s each on 4 vCPUs (AMD EPYC, Intel Xeon).", "r²SCAN+rVV10 relaxation in VASP, 6 runs (101 atoms): 749 to 8,163 s each on 16 vCPUs (AMD EPYC, Intel Xeon).", "r²SCAN response to a field in VASP, 3 runs (101 atoms): 2,760 to 6,453 s each on 16 vCPUs (AMD EPYC).", "r²SCAN+rVV10 force constants in VASP, 3 runs (101 atoms): 709 to 1,637 s each on 16 vCPUs (AMD EPYC, Intel Xeon).", "r²SCAN+rVV10 elastic constants in VASP, 5 runs (101 atoms): 1,277 to 2,533 s each on 16 vCPUs (AMD EPYC, Intel Xeon).", "HSE06 levels in VASP, 3 runs (101 atoms): 319 to 704 s each on 16 vCPUs (AMD EPYC).", "r²SCAN optical spectrum in VASP, 3 runs (101 atoms): 948 to 1,279 s each on 16 vCPUs (AMD EPYC, Intel Xeon).", "r²SCAN response to a field in VASP (again, by damped steps, as the Born charges had missed their sum rule) (101 atoms): 4,670 s on 16 vCPUs (AMD EPYC)."]}